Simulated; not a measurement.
{"formula": "MgS", "space_group": "F-43m", "property": "relaxed structure and ground state", "method": {"name": "MS2", "program": "VASP 6.6.1", "in_general": "The crystal is relaxed with density functional theory in VASP, a plane-wave PAW code, using MS2, a meta-GGA functional, with spin. DFT starts from a learned potential's guess (PET-MAD or PET-OMat) where that lies near the starting structure, and from the starting structure too where the guess goes far. A few collinear magnetic orders are tried wherever a moment survives, and the relaxation keeps the starting symmetry unless such an order lowers it. All this is at 0 K, for perfectly ordered crystals, without zero-point energy, spin–orbit coupling, a Hubbard U or long-range dispersion forces. VASP gives the energies, forces and stresses, and our own optimiser moves the atoms and the cell, with the stress corrected for the finite cutoff. In our tests, runs on one structure settled in states up to 0.17 eV per atom apart, and volumes were up to 8% too small."}, "values": {"volume_Å3_per_atom": 22.5, "density_g_per_cm3": 2.08, "formation_energy_eV_per_atom": -1.576, "band_gap_eV": 4.18, "least_direct_gap_eV": 4.18, "magnetic_order": "none"}, "structure": {"cell": {"a": 5.646}, "sites": [["Mg", "4a", 0, 0, 0], ["S", "4c", 0.25, 0.25, 0.25]], "relaxed_in": "MS2", "starting_structure": "a calculated one from the Open Quantum Materials Database", "before_relaxation": {"space_group": "F-43m", "cell": {"a": 5.68}, "sites": [["Mg", "4a", 0, 0, 0], ["S", "4c", 0.25, 0.25, 0.25]]}}, "notes_on_the_results": {"notes": ["Relaxed MgS: space group F-43m, 2 atoms in the primitive cell, 22.50 Å³ per atom, 2.08 g/cm³", "Neighbours: Mg has 4 S at 2.44 Å [MgS₄ tetrahedron]. S has 4 Mg at 2.44 Å. The shortest Mg–Mg distance is 3.99 Å.", "Formation energy: −1.576 eV per atom, from hcp Mg (space group P6_3/mmc) and orthorhombic S₈ (space group Fddd).", "Magnetism: no moments survive from a start with parallel spins.", "Band gap (MS2): 4.18 eV, direct, at Γ."]}, "run_times": {"this_calculation": ["VASP, MS2 single point, 2 runs (2 atoms): 16 s (5×5×5 k-mesh, spin-polarised, light settings) and 18 s (432 k-points) on 4 vCPUs (AMD EPYC).", "The learned potential PET-OMat, finite-difference Hessian to precondition DFT's relaxation (2 atoms): 7 s on 4 vCPUs (Intel Xeon).", "VASP, MS2 relaxation (2 atoms, 5×5×5 k-mesh, 3 steps): 33 s on 4 vCPUs (Intel Xeon).", "VASP, MS2 single point with band energies (2 atoms, 6×6×6 k-mesh, bands at 77 k-points): 37 s on 4 vCPUs (Intel Xeon).", "Together these used 7.4 vCPU-minutes."]}}